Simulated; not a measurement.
{"formula": "La2O2(SO4)", "space_group": "C2/c", "property": "relaxed structure and ground state", "method": {"name": "vdW-DF3-opt2", "program": "VASP 6.6.1", "in_general": "The crystal is relaxed with density functional theory in VASP, a plane-wave PAW code, using vdW-DF3-opt2, a nonlocal van der Waals functional, with spin. DFT starts from a learned potential's guess (PET-MAD or PET-OMat) where that lies near the starting structure, and from the starting structure too where the guess goes far. A few collinear magnetic orders are tried wherever a moment survives, and the relaxation keeps the starting symmetry unless such an order lowers it. All this is at 0 K, for perfectly ordered crystals, without zero-point energy, spin–orbit coupling or a Hubbard U. VASP gives the energies, forces and stresses, and our own optimiser moves the atoms and the cell, with the stress corrected for the finite cutoff."}, "structure": {"cell": {"a": 14.355, "b": 4.275, "c": 8.36, "beta": 107.05}, "sites": [["La", "8f", 0.1672, 0.0063, 0.0836], ["S", "4e", 0, 0.4441, 0.25], ["O", "8f", 0.0011, 0.2383, 0.3958], ["O", "8f", 0.0899, 0.3619, 0.7935], ["O", "8f", 0.247, 0.4866, 0.6235]], "relaxed_in": "vdW-DF3-opt2", "starting_structure": "a calculated one from the Materials Project", "before_relaxation": {"space_group": "C2/c", "cell": {"a": 14.371, "b": 4.28, "c": 8.373, "beta": 107.07}, "sites": [["La", "8f", 0.1673, 0.0059, 0.0836], ["S", "4e", 0, 0.442, 0.25], ["O", "8f", 0.0009, 0.2387, 0.3939], ["O", "8f", 0.0887, 0.3661, 0.7932], ["O", "8f", 0.2473, 0.4868, 0.6236]]}}, "values": {"volume_Å3_per_atom": 13.62, "density_g_per_cm3": 5.5, "formation_energy_eV_per_atom": -2.898, "band_gap_eV": 4.68, "least_direct_gap_eV": 4.86, "magnetic_order": "none"}, "notes_on_the_results": {"notes": ["Relaxed La₂O₂(SO₄): space group C2/c, 18 atoms in the primitive cell, 13.62 Å³ per atom, 5.50 g/cm³", "Neighbours: La has 8 O at 2.38 to 2.81 Å [1 more O at 3.38 Å]. S has 4 O (2 at 1.49 and 2 at 1.50 Å). O1 has 1 S at 1.50 Å and 2 La at 2.65 and 2.66 Å. O2 has 1 S at 1.49 Å and 2 La at 2.80 and 2.81 Å. O3 has 4 La (1 at 2.38, 2 at 2.40 and 1 at 2.43 Å). The shortest La–La distance is 3.73 Å.", "Formation energy: −2.898 eV per atom, from double hcp La (space group P6_3/mmc), orthorhombic S₈ (space group Fddd) and O₂ molecules.", "Magnetism: no moments survive from a start with parallel spins.", "Band gap (vdW-DF3-opt2): 4.68 eV, indirect, from a point near k = (0.51, 0.29, −0.42) to Γ. The least direct gap is 4.86 eV, at Γ. Here k is in the reciprocal axes of the conventional cell."]}, "run_times": {"this_calculation": ["VASP, vdW-DF3-opt2 single point, 2 runs (18 atoms): 87 s (24 k-points, spin-polarised, light settings) and 2.1 min (108 k-points) on 32 vCPUs.", "The learned potential PET-OMat, finite-difference Hessian to precondition DFT's relaxation (18 atoms): 10 s on 4 vCPUs (AMD EPYC).", "VASP, vdW-DF3-opt2 relaxation (18 atoms, 24 k-points, 3 steps): 2.7 min on 32 vCPUs (AMD EPYC).", "VASP, vdW-DF3-opt2 single point with band energies (18 atoms, 36 k-points, bands at 134 k-points): 5.8 min on 32 vCPUs (AMD EPYC).", "Together these used 6.4 vCPU-hours."]}}